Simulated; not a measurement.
{"formula": "Ni5Ir2Ga", "space_group": "Fmmm", "property": "Bader charges", "method": {"name": "r²SCAN, with Bader's analysis of the density", "program": "our DFT code", "known_error": "In our tests on over 100 crystals, our DFT code's and VASP's mean charges of an element differed by 0.01 e in the median, and by about 0.3 e at most, in perchlorates, where our DFT code's match a calculation with all the electrons."}, "notes": ["Sites are numbered by element in the order of the structure's list, and are given only where an element's atoms differ by 0.05 e or more.", "A Bader charge is not an oxidation state: in a salt it's usually smaller, and in an alloy it also counts how the atoms share the space.", "Our own script averages the atoms' charges, and gives any maximum of the density on a bond between two like atoms of a non-metal or metalloid to those atoms.", "Electrons between the atoms, as in an electride, count as an atom's unless the density has a maximum there.", "The values leave out spin–orbit coupling.", "The remaining notes are on the crystal's structure and ground state.", "r²SCAN can give a metal moments that are too large, or that the real one lacks, and can choose the wrong order."], "structure": {"cell": {"a": 5.2, "b": 7.241, "c": 10.189}, "sites": [["Ni", "4a", 0, 0, 0], ["Ni", "16j", 0.25, 0.25, 0.124], ["Ir", "8i", 0, 0, 0.2451], ["Ga", "4b", 0, 0, 0.5]], "relaxed_in": "r²SCAN", "starting_structure": "a calculated one from the Alexandria database"}, "values": {"mean_charges_e": {"Ni": 0.09, "Ir": -0.49, "Ga": 0.51}, "charges_of_unlike_sites_e": {"Ni1": 0.04, "Ni2": 0.11}, "mean_basin_volumes_Å3": {"Ni": 10.6, "Ir": 15.9, "Ga": 11.2}}, "ground_state": {"method": "r²SCAN", "program": "our DFT code", "energy_above_hull_meV_per_atom": 63, "magnetic_order": "ferromagnetic"}, "run_times": {"this_property": ["Our DFT code, r²SCAN single point with Bader charges (8 atoms, 1,024 k-points, spin-polarised): 58 s on 16 vCPUs (AMD EPYC)."]}}